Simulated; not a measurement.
{"formula": "Sm3CuSnS7", "space_group": "P6_3", "property": "elastic stiffness", "method": {"name": "r²SCAN, from the stresses under strains of about 1% with the atoms relaxed, at 0 K", "program": "our DFT code", "known_error": "In our tests of r²SCAN on semiconductors and insulators without moments, the bulk modulus was typically 6% from the measured one (167 crystals), and the shear modulus 4%, mostly too high (57)."}, "notes": ["The constants are the independent ones, in Voigt's notation, with x along a and y in the plane of a and b.", "The first three moduli are a polycrystal's, as Hill's means of Reuss's and Voigt's bounds, and they give the sound speeds and the Debye temperature. The hydrostatic bulk modulus is a single crystal's, in the limit of zero pressure. The minimum conductivity is Cahill's estimate of what vibrations alone would carry in the same solid fully disordered, at high temperature, and isn't the crystal's.", "An elastically stable crystal can still have unstable vibrations.", "With 4f held in the core, any softening from those electrons' order or their response to a strain is left out. In our tests on 19 such crystals of trivalent lanthanides, eight of them elements, the bulk modulus was typically 4% from the measured one.", "The values leave out spin–orbit coupling.", "The remaining notes are on the crystal's structure and ground state.", "Sm is calculated as trivalent, with its 4f electrons held in the core, so their moment and levels are left out. Its PAW file is pslibrary's, regenerated with an added f projector that was set by agreement with VASP.", "Sm's empty 4f level may really lie below the conduction band, and narrow the gap.", "r²SCAN puts Cu's and Ag's filled d levels too high, so such a compound's gap is typically 0.6 to 1.1 eV too narrow, and can close.", "The ground state's values with spin–orbit coupling are our DFT code's without it, plus the changes that VASP finds in r²SCAN, since our DFT code can't add it with our PAW files that hold 4f electrons in the core."], "structure": {"cell": {"a": 9.921, "c": 6.256}, "sites": [["Sm", "6c", 0.1484, 0.3596, 0], ["Cu", "2a", 0, 0, 0.0981], ["Sn", "2b", "1/3", "2/3", 0.4317], ["S", "2b", "1/3", "2/3", 0.8114], ["S", "6c", 0.0851, 0.5645, 0.2585], ["S", "6c", 0.1103, 0.2574, 0.5715]], "relaxed_in": "r²SCAN", "starting_structure": "a calculated one from the Materials Project"}, "values": {"bulk_modulus_GPa": 60.9, "shear_modulus_GPa": 28.3, "young_modulus_GPa": 73.5, "poisson_ratio": 0.3, "elastically_stable": true, "elastic_constants_GPa": {"C11": 114, "C12": 37.9, "C13": 50.1, "C33": 63.2, "C44": 33.0}, "density_g_per_cm3": 5.34, "hydrostatic_bulk_modulus_GPa": 58.8, "bulk_modulus_bounds_GPa": [58.8, 63.0], "shear_modulus_bounds_GPa": [25.5, 31.0], "universal_anisotropy_index": 1.1, "bulk_over_shear_modulus": 2.16, "young_moduli_along_x_y_z_GPa": [74.2, 74.2, 30.2], "linear_compressibilities_along_x_y_z_per_TPa": [2.86, 2.86, 11.3], "longitudinal_sound_speed_km_per_s": 4.3, "transverse_sound_speed_km_per_s": 2.3, "mean_sound_speed_km_per_s": 2.57, "debye_temperature_K": 272, "minimum_lattice_thermal_conductivity_W_per_m_K": 0.63}, "measured": ["Measured: density 5.49 g/cm³ (hexagonal, calculated from X-ray cell)."], "ground_state": {"method": "r²SCAN", "program": "our DFT code", "energy_above_hull_meV_per_atom": 0, "magnetic_order_without_4f_moments": "none"}, "run_times": {"this_property": ["Our DFT code, r²SCAN relaxation in a fixed cell for the elastic constants, 5 runs (24 atoms, 45 k-points): from 18 s (3 steps) to 62 s (5 steps) on 16 vCPUs (AMD EPYC), summing to 3.2 min."]}}